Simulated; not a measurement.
{"formula": "CaLaY2Bi4", "space_group": "P2/m", "property": "relaxed structure and formation energy", "method": {"name": "r²SCAN+rVV10", "program": "our DFT code"}, "notes": ["A learned potential took the relaxation's first steps, and DFT finished it. No distortion of lower symmetry was looked for, except any that an order of spins or orbitals brings, so the crystal may be unstable against one.", "The hull is built from a list of measured and predicted phases of these elements, in the same method. Most of those were relaxed by a learned potential and then loosely by DFT, which in a few left the potential's cell as it was.", "In our tests the cohesive energies of 22 transition metals missed by 0.4 eV per atom on average, and a compound carries its elements' errors in proportion.", "Without spin–orbit coupling, which lowers free atoms of Tl, Pb, Bi and Po, the cohesive energy is too high.", "The states at the Fermi level are averaged over about 0.1 eV.", "A label such as Y1 counts that element's sites, in the structure's order.", "Our list of phases has no other structure of this formula, so none was compared."], "structure": {"cell": {"a": 7.808, "b": 4.53, "c": 7.934, "beta": 109.26}, "sites": [["Ca", "1a", 0, 0, 0], ["La", "1e", 0.5, 0.5, 0], ["Y", "1f", 0, 0.5, 0.5], ["Y", "1g", 0.5, 0, 0.5], ["Bi", "2m", 0.2436, 0, 0.7377], ["Bi", "2n", 0.2518, 0.5, 0.2612]], "relaxed_in": "r²SCAN+rVV10", "before_relaxation": {"source": "a calculated one from the Alexandria database", "space_group": "P2/m", "cell": {"a": 7.873, "b": 4.556, "c": 8.012, "beta": 109.18}, "sites": [["Ca", "1a", 0, 0, 0], ["La", "1e", 0.5, 0.5, 0], ["Y", "1f", 0, 0.5, 0.5], ["Y", "1g", 0.5, 0, 0.5], ["Bi", "2m", 0.2441, 0, 0.738], ["Bi", "2n", 0.2524, 0.5, 0.2613]]}}, "values": {"formation_energy_eV_per_atom": -1.09, "energy_above_hull_meV_per_atom": 41, "cohesive_energy_eV_per_atom": 4.26, "band_gap_eV": 0.0, "states_at_fermi_level_per_eV_per_atom": 0.38, "unenhanced_sommerfeld_coefficient_mJ_per_K2_per_mol_of_atoms": 0.91, "density_g_per_cm3": 7.47, "volume_Å3_per_atom": 33.12, "magnetic_order": "none", "formation_energy_with_spin_orbit_eV_per_atom": -1.101, "band_gap_with_spin_orbit_eV": 0.0, "states_at_fermi_level_with_spin_orbit_per_eV_per_atom": 0.35, "dimensions_of_bonding": 3, "is_polar": false, "nearest_neighbours_Å": {"Y–Bi": 3.15, "Ca–Bi": 3.25, "La–Bi": 3.27}, "neighbours": {"Ca": "6 Bi (2 at 3.25 and 4 at 3.26 Å) [octahedron]", "La": "6 Bi at 3.27 Å [octahedron]", "Y1": "6 Bi at 3.15 Å [octahedron]", "Y2": "6 Bi at 3.17 Å [octahedron]", "Bi1": "3 Y (2 at 3.15 and 1 at 3.17 Å), 1 Ca at 3.25 Å and 2 La at 3.27 Å", "Bi2": "3 Y (1 at 3.15 and 2 at 3.17 Å), 2 Ca at 3.26 Å and 1 La at 3.27 Å"}, "lowest_mixture_of_other_formulas": [{"formula": "YBi", "space_group": "Fm-3m", "share_of_atoms": 0.5, "formation_energy_eV_per_atom": -1.141, "structure_is_from": "the Materials Project"}, {"formula": "LaBi", "space_group": "Fm-3m", "share_of_atoms": 0.25, "formation_energy_eV_per_atom": -1.305, "structure_is_from": "the Materials Project"}, {"formula": "Ca11Bi10", "space_group": "I4/mmm", "share_of_atoms": 0.219, "formation_energy_eV_per_atom": -0.98, "structure_is_from": "the Materials Project"}, {"formula": "CaBi2", "space_group": "Cmcm", "share_of_atoms": 0.031, "formation_energy_eV_per_atom": -0.641, "structure_is_from": "the Materials Project"}], "energy_above_that_mixture_meV_per_atom": 41}, "notes_on_the_results": {"notes": ["The values with spin–orbit coupling rest on a further run, with no atom moved. All the others leave it out. In our tests on six compounds, our DFT code and VASP differed by 0.01 eV per atom on average in the coupling's effect on the formation energy. The coupling's change in the states at the Fermi level is only rough, above all near a band's edge, since its tetrahedra aren't corrected for the bands' curvature.", "The formation energy is relative to fcc Ca, double hcp La, hcp Y (ferromagnetic in r²SCAN+rVV10, unlike the real metal; the moments lower that metal by about 40 meV per Y atom) and rhombohedral Bi.", "No lower state came from starting with parallel spins."], "on_the_method": {"known_error": "On compounds with a large volume per atom in our tests, it missed measured formation enthalpies by 0.06 eV per atom and volumes by 1.7% on average. Its competing phases and elements may have used any of our builds. Put on one zero, their energies agreed within 0.13 meV per atom in nine of ten, but about one magnetic run in fifty ended in another state."}}, "run_times": {"relaxation_and_ground_state": ["The learned potential PET-MAD, first guess at the structure, which DFT may not use (8 atoms): 16 s on 4 vCPUs (AMD EPYC).", "Our DFT code, r²SCAN+rVV10 single point, 2 runs (8 atoms): 13 s (120 k-points, light settings) and 16 s (32 k-points, spin-polarised) on 4 vCPUs (AMD EPYC).", "Our DFT code, r²SCAN+rVV10 single point, 3 runs (8 atoms): from 8 s (120 k-points, spin-polarised, light settings) to 12 s (336 k-points) on 16 vCPUs (AMD EPYC), summing to 29 s.", "Our DFT code, r²SCAN+rVV10 relaxation, 2 runs (8 atoms): 14 s (128 k-points, 5 steps) and 23 s (336 k-points, 4 steps) on 16 vCPUs (AMD EPYC).", "Our DFT code, r²SCAN+rVV10 single point with band energies (8 atoms, 168 k-points, bands at 270 k-points): 12 s on 16 vCPUs (AMD EPYC).", "Our DFT code, r²SCAN+rVV10 single point with density of states (8 atoms, 80 k-points, 640-point k-mesh for the density of states): 10 s on 16 vCPUs (AMD EPYC).", "Our DFT code, r²SCAN+rVV10+SOC single point with density of states (8 atoms, 80 k-points, 640-point k-mesh for the density of states): 35 s on 16 vCPUs (AMD EPYC).", "Together these used 36 vCPU-minutes."]}}